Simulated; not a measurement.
{"formula": "LaPt3In3", "space_group": "P6_3/m", "property": "relaxed structure and formation energy", "method": {"name": "r²SCAN", "program": "our DFT code", "known_error": "On alloys and other crystals with few anions or none in our tests, it missed measured formation enthalpies by 0.05 eV per atom and volumes by 1.5% on average. Its competing phases and elements may have used any of our builds. Put on one zero, their energies agreed within 0.13 meV per atom in nine of ten, but about one magnetic run in fifty ended in another state."}, "notes": ["A learned potential took the relaxation's first steps, and DFT finished it. No distortion of lower symmetry was looked for, except any that an order of spins or orbitals brings, so the crystal may be unstable against one.", "The values with spin–orbit coupling rest on a further run, with no atom moved. All the others leave it out. In our tests on six compounds, our DFT code and VASP differed by 0.01 eV per atom on average in the coupling's effect on the formation energy.", "The hull is built from a list of measured and predicted phases of these elements, in the same method. Most of those were relaxed by a learned potential and then loosely by DFT, which in a few left the potential's cell as it was.", "In our tests the cohesive energies of 22 transition metals missed by 0.4 eV per atom on average, and a compound carries its elements' errors in proportion.", "The states at the Fermi level are averaged over about 0.1 eV.", "The formation energy is relative to double hcp La, fcc Pt and tetragonal In.", "Our list of phases has no other structure of this formula, so none was compared."], "structure": {"cell": {"a": 9.097, "c": 4.509}, "sites": [["La", "2c", "1/3", "2/3", 0.25], ["Pt", "6h", 0.4381, 0.0505, 0.25], ["In", "6h", 0.2994, 0.2498, 0.25]], "relaxed_in": "r²SCAN", "before_relaxation": {"source": "a calculated one from the Alexandria database", "space_group": "P6_3/m", "cell": {"a": 9.151, "c": 4.47}, "sites": [["La", "2c", "1/3", "2/3", 0.25], ["Pt", "6h", 0.4424, 0.0537, 0.25], ["In", "6h", 0.2896, 0.2428, 0.25]]}}, "values": {"formation_energy_eV_per_atom": -0.758, "energy_above_hull_meV_per_atom": 92, "cohesive_energy_eV_per_atom": 4.78, "band_gap_eV": 0.0, "states_at_fermi_level_per_eV_per_atom": 0.5, "unenhanced_sommerfeld_coefficient_mJ_per_K2_per_mol_of_atoms": 1.17, "density_g_per_cm3": 10.98, "volume_Å3_per_atom": 23.09, "magnetic_order": "none", "formation_energy_with_spin_orbit_eV_per_atom": -0.728, "band_gap_with_spin_orbit_eV": 0.0, "states_at_fermi_level_with_spin_orbit_per_eV_per_atom": 0.5, "dimensions_of_bonding": 3, "is_polar": false, "nearest_neighbours_Å": {"Pt–In": 2.68, "La–Pt": 3.13}, "neighbours": {"La": "9 Pt (3 at 3.13 and 6 at 3.27 Å) and 3 In at 3.65 Å", "Pt": "4 In (1 at 2.68, 2 at 2.70 and 1 at 2.84 Å), 2 Pt at 2.87 Å and 3 La (1 at 3.13 and 2 at 3.27 Å)", "In": "4 Pt (1 at 2.68, 2 at 2.70 and 1 at 2.84 Å), 4 In at 3.39 Å and 1 La at 3.65 Å"}, "lowest_mixture_of_other_formulas": [{"formula": "LaPt3In2", "space_group": "Pnma", "share_of_atoms": 0.429, "formation_energy_eV_per_atom": -0.899, "structure_is_by_analogy": true}, {"formula": "LaPt2In2", "space_group": "P2_1/m", "share_of_atoms": 0.357, "formation_energy_eV_per_atom": -0.937, "structure_is_by_analogy": true}, {"formula": "PtIn2", "space_group": "Fm-3m", "share_of_atoms": 0.214, "formation_energy_eV_per_atom": -0.608, "structure_is_from": "the Materials Project"}], "energy_above_that_mixture_meV_per_atom": 92}, "notes_on_the_results": {"notes": ["No lower state came from starting with parallel spins."]}, "run_times": {"relaxation_and_ground_state": ["The learned potential PET-MAD, first guess at the structure, which DFT may not use (14 atoms): 10 s on 4 vCPUs (AMD EPYC).", "Our DFT code, r²SCAN single point, 4 runs (14 atoms): from 13 s (128 k-points, light settings) to 34 s (128 k-points, spin-polarised, light settings) on 4 vCPUs (Intel Xeon), summing to 96 s.", "Our DFT code, r²SCAN single point (14 atoms, 396 k-points): 26 s on 16 vCPUs (Intel Xeon).", "Our DFT code, r²SCAN relaxation (14 atoms, 144 k-points, 6 steps): 27 s on 16 vCPUs (Intel Xeon).", "Our DFT code, r²SCAN single point with band energies (14 atoms, 225 k-points, bands at 120 k-points): 25 s on 16 vCPUs (Intel Xeon).", "Our DFT code, r²SCAN single point with density of states (14 atoms, 112 k-points, 896-point k-mesh for the density of states): 19 s on 16 vCPUs (Intel Xeon).", "Our DFT code, r²SCAN+SOC single point with density of states (14 atoms, 112 k-points, 896-point k-mesh for the density of states): 74 s on 16 vCPUs (Intel Xeon).", "Together these used 53 vCPU-minutes."]}}